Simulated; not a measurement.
{"formula": "Cs2RbIn9", "space_group": "I-4m2", "property": "relaxed structure and formation energy", "method": {"name": "r²SCAN", "program": "dft", "known_error": "On alloys and other crystals with few anions or none in our tests, it missed measured formation enthalpies by 0.05 eV per atom and volumes by 1.5% on average. Its competing phases and elements may have used any of our builds. Put on one zero, their energies agreed within 0.13 meV per atom in nine of ten, but about one magnetic run in fifty ended in another state."}, "notes": ["A learned potential took the relaxation's first steps, and DFT finished it. No distortion of lower symmetry was looked for, except any that an order of spins or orbitals brings, so the crystal may be unstable against one.", "The hull is built from a list of measured and predicted phases of these elements, in the same method. Most of those were relaxed by a learned potential and then loosely by DFT, which in a few left the potential's cell as it was.", "A label such as In1 counts that element's sites, in the structure's order.", "The formation energy is relative to bcc Cs, bcc Rb and tetragonal In.", "Our list of phases has no other structure of this formula, so none was compared."], "caution": "Some of these results are doubtful; see the notes after them.", "values": {"formation_energy_eV_per_atom": -0.27, "energy_above_hull_meV_per_atom": 2, "cohesive_energy_eV_per_atom": 2.25, "band_gap_eV": 0.17, "gap_is_direct": false, "least_direct_gap_eV": 0.3, "density_g_per_cm3": 5.4, "volume_Å3_per_atom": 35.51, "magnetic_order": "none", "dimensions_of_bonding": 3, "is_polar": false, "nearest_neighbours_Å": {"In–In": 2.79, "Rb–In": 3.97, "Cs–Cs": 4.12}, "neighbours": {"Cs": "1 Cs at 4.12 Å, 2 Rb at 4.15 Å and 12 In at 4.15 to 4.19 Å", "Rb": "12 In (4 at 3.97 and 8 at 4.24 Å) and 4 Cs at 4.15 Å", "In1": "4 In at 2.83 Å and 4 Cs at 4.15 Å", "In2": "5 In at 2.79 to 3.14 Å, 3 Cs (1 at 4.18 and 2 at 4.19 Å) and 2 Rb at 4.24 Å", "In3": "6 In at 2.94 to 3.14 Å, 1 Rb at 3.97 Å and 2 Cs at 4.16 Å"}, "lowest_mixture_of_other_formulas": [{"formula": "CsIn3", "space_group": "I-4m2", "share_of_atoms": 0.667, "formation_energy_eV_per_atom": -0.283, "structure_is_from": "the Materials Project"}, {"formula": "RbIn4", "space_group": "I4/mmm", "share_of_atoms": 0.25, "formation_energy_eV_per_atom": -0.243, "structure_is_from": "the Materials Project"}, {"formula": "Rb2In3", "space_group": "I4/mmm", "share_of_atoms": 0.083, "formation_energy_eV_per_atom": -0.273, "structure_is_from": "the Materials Project"}], "energy_above_that_mixture_meV_per_atom": 2}, "structure": {"cell": {"a": 7.134, "c": 16.744}, "sites": [["Cs", "4e", 0, 0, 0.1231], ["Rb", "2c", 0, 0.5, 0.25], ["In", "2d", 0, 0.5, 0.75], ["In", "8i", 0.1958, 0, 0.3581], ["In", "8i", 0.2938, 0, 0.5296]], "relaxed_in": "r²SCAN", "before_relaxation": {"source": "a guess, made by putting other elements into another crystal's structure, and relaxing or resizing it with learned potentials", "space_group": "I-4m2", "cell": {"a": 7.076, "c": 16.738}, "sites": [["Cs", "4e", 0, 0, 0.1223], ["Rb", "2c", 0, 0.5, 0.25], ["In", "2d", 0, 0.5, 0.75], ["In", "8i", 0.1993, 0, 0.3602], ["In", "8i", 0.2927, 0, 0.5331]]}}, "notes_on_the_results": {"notes": ["With a gap as narrow as this crystal's, r²SCAN can put the wrong valley lowest, as it does in Ge.", "The relaxed crystal is itself among the listed phases, one built by analogy with a form of Cs₂RbGa₉.", "No moments survive from a start with parallel spins.", "The band gap is indirect, from a point near k = (0.37, 0.38, 0) to a point near k = (0.37, 0.37, 1). At their nearest, the two edges' k-points lie 0.22 Å⁻¹ apart. The least direct gap lies at a point near k = (0.36, 0.36, 1). Here k is in the reciprocal axes of the conventional cell.", "In r²SCAN, a gap as narrow as this crystal's is often half the real one, or less."]}, "run_times": {"relaxation_and_ground_state": ["The learned potential PET-MAD, first guess at the structure, which DFT may not use (12 atoms): 11 s on 4 vCPUs (AMD EPYC).", "r²SCAN single point, 3 runs (12 atoms, 32 k-points): from 15 s (light settings) to 37 s (spin-polarised) on 4 vCPUs (Intel Xeon), summing to 78 s.", "r²SCAN relaxation, 3 runs (12 atoms): from 12 s (75 k-points, 2 steps) to 23 s (75 k-points, 7 steps) on 16 vCPUs (Intel Xeon), summing to 52 s.", "r²SCAN single point with band energies, 2 runs (12 atoms, 75 k-points): 11 s (bands at 36 k-points) and 14 s (bands at 42 k-points) on 16 vCPUs (Intel Xeon).", "r²SCAN single point with band energies, 3 runs (12 atoms, 75 k-points): from 30 s (bands at 10 k-points) to 59 s (bands at 26 k-points) on 4 vCPUs (Intel Xeon), summing to 2.1 min.", "Together these used 35 vCPU-minutes."]}}